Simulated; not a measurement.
{"formula": "Hf7TiO16", "space_group": "P-1", "property": "band gap under pressure", "method": {"name": "r²SCAN, from cells of slightly less and more volume with the shape and atoms relaxed, at 0 K", "program": "dft", "known_error": "In our tests of r²SCAN on nine mostly stiff crystals without moments, the gap's dE/d ln V was on average 1.0 eV from the measured one and its dE/dP 7 meV per GPa, though a soft crystal's error per GPa can be many times that."}, "notes": ["The slopes leave out spin–orbit coupling, which can change them.", "The remaining notes are on the crystal's structure and ground state.", "In a wide-gap oxide of Ti, V, Nb, Ta, Mo or W, the gap in r²SCAN is typically 0 to 15% below the measured edge of absorption, by our tests."], "caution": "Some of these results are doubtful; see the notes after them.", "values": {"gap_slope_with_pressure_meV_per_GPa": null, "gap_slope_with_log_volume_eV": null, "least_direct_gap_slope_with_log_volume_eV": null, "hydrostatic_bulk_modulus_GPa": 190}, "structure": {"cell": {"a": 8.411, "b": 8.476, "c": 9.424, "alpha": 111.07, "beta": 107.69, "gamma": 104.98}, "sites": [["Hf", "2i", 0.1209, 0.3688, 0.0363], ["Hf", "2i", 0.124, 0.8671, 0.5358], ["Hf", "2i", 0.1643, 0.1606, 0.2839], ["Hf", "2i", 0.3313, 0.8396, 0.2135], ["Hf", "2i", 0.3337, 0.3446, 0.7198], ["Hf", "2i", 0.3742, 0.1289, 0.9658], ["Hf", "2i", 0.3745, 0.6322, 0.4668], ["Ti", "2i", 0.1717, 0.6536, 0.778], ["O", "2i", 0.0878, 0.8821, 0.1413], ["O", "2i", 0.0891, 0.3914, 0.6436], ["O", "2i", 0.0993, 0.3963, 0.266], ["O", "2i", 0.1119, 0.9006, 0.7664], ["O", "2i", 0.1325, 0.0999, 0.4898], ["O", "2i", 0.1333, 0.595, 0.9847], ["O", "2i", 0.2387, 0.6975, 0.6185], ["O", "2i", 0.244, 0.2041, 0.1148], ["O", "2i", 0.2573, 0.7997, 0.391], ["O", "2i", 0.2608, 0.303, 0.8926], ["O", "2i", 0.3617, 0.8979, 0.0081], ["O", "2i", 0.3671, 0.4058, 0.5154], ["O", "2i", 0.3897, 0.1007, 0.7346], ["O", "2i", 0.3894, 0.6017, 0.2362], ["O", "2i", 0.4049, 0.6212, 0.8593], ["O", "2i", 0.4131, 0.1202, 0.3599]], "relaxed_in": "r²SCAN", "starting_structure": "an ordered model of a disordered alloy, made by putting other elements into a structure from the Materials Project or the Crystallography Open Database and relaxing it with the learned potential PET-OMat"}, "ground_state": {"method": "r²SCAN", "program": "dft", "energy_above_hull_meV_per_atom": 16, "band_gap_eV": 3.3, "band_gap_with_spin_orbit_eV": 3.3, "magnetic_order": "none"}, "notes_on_the_results": {"notes": ["With 2% less and more volume (steps of 0.02 in ln V), and the shape and atoms relaxed, the pressure changes by +3.68 and −3.93 GPa, which is a bulk modulus of 190 GPa. Each 1% of volume changes a by 0.21%, b by 0.35% and c by 0.42%, and the angles too.", "The r²SCAN gap changes by +66 meV when squeezed and by −10 meV when stretched. Those make no single slope. The squeezed side alone gives a dE/d ln V of −3.32 eV and the stretched side −0.50, and neither counts as a result.", "The least direct gap is given no slope, since the cell folds the bands of a smaller one."]}, "run_times": {"this_property": ["r²SCAN relaxation in a fixed cell, 11 runs (48 atoms, 80 k-points): from 1.7 min (3 steps) to 4.0 min (5 steps) on 16 vCPUs, summing to 29 min.", "r²SCAN single point with band energies, 3 runs (48 atoms, 3×3×3 k-mesh, bands at 64 k-points): 35 to 53 s each on 16 vCPUs, summing to 2.1 min.", "Together these used 8.2 vCPU-hours."]}}